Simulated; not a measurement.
{"formula": "La2AgGeSe5", "space_group": "Cmc2_1", "property": "band gap", "method": {"name": "HSE06, without phonons or spin–orbit coupling", "program": "dft", "known_error": "In our tests HSE06 closed several narrow gaps, of up to 0.3 eV, and an optical one of 0.75 eV. A zero can also be false where the real crystal has a lower symmetry."}, "notes": ["The calculation keeps the crystal's symmetry, so it could miss a gap that needs orbitals or charges to order, or atoms to pair."], "values": {"band_gap_eV": 0.0}, "structure": {"cell": {"a": 4.361, "b": 17.749, "c": 11.602}, "sites": [["Ag", "4a", 0, 0.2197, 0], ["La", "4a", 0, 0.1223, 0.3466], ["La", "4a", 0, 0.1263, 0.7262], ["Ge", "4a", 0, 0.4323, 0.5725], ["Se", "4a", 0, 0.0425, 0.9842], ["Se", "4a", 0, 0.2949, 0.3548], ["Se", "4a", 0, 0.3136, 0.6775], ["Se", "4a", 0, 0.3661, 0.0321], ["Se", "4a", 0, 0.4974, 0.7583]], "relaxed_in": "r²SCAN+rVV10", "starting_structure": "a calculated one from the Alexandria database"}, "ground_state": {"method": "r²SCAN+rVV10", "program": "dft", "energy_above_hull_meV_per_atom": 94, "band_gap_eV": 0.0, "magnetic_order": "none"}, "run_times": {"this_property": ["HSE06 single point with band energies (18 atoms, 48 k-points, bands at 4 k-points): 57 s on 32 vCPUs (AMD EPYC).", "HSE06 single point (18 atoms, 48 k-points): 47 s on 32 vCPUs (AMD EPYC).", "Together these used 55 vCPU-minutes."]}}